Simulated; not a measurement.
{"formula": "C4H9FNO3P", "space_group": "P2_12_12_1", "property": "relaxed structure and formation energy", "method": {"name": "r²SCAN+rVV10", "program": "dft", "known_error": "On molecular and organic crystals with hydrogen in our tests, none with a Hubbard U, it put 14 formation energies 0.1 eV per atom below their measured enthalpies, and made volumes 5% too small, on average. Its competing phases and elements may have used any of our builds. Put on one zero, their energies agreed within 0.13 meV per atom in nine of ten, but about one magnetic run in fifty ended in another state."}, "notes": ["The hull is built from a list of measured and predicted phases of these elements, in the same method. Most of those were relaxed by a learned potential and then loosely by DFT, which in a few left the potential's cell as it was.", "The formation energy leaves out zero-point energy, which matters with so much hydrogen, and in our tests those of compounds rich in N–H bonds lay 0.06 to 0.19 eV per atom below their measured enthalpies.", "The cohesive energy is relative to free atoms, and not to free molecules.", "An organic compound can lie far above the hull and still keep, since its bonds change only over high barriers.", "The groups are judged by their atoms' distances, and leave out bonds to metals.", "A label such as C1 counts that element's sites, in the structure's order.", "The formation energy is relative to graphite, H₂ molecules, black P (measured enthalpies usually start from red P or else from white P, which lies higher), O₂ molecules, N₂ molecules and F₂ molecules.", "Our list of phases has no other structure of this formula, so none was compared.", "In a crystal of molecules, the gap in r²SCAN+rVV10 was typically 35 to 45% narrower than by G₀W₀ in our tests."], "structure": {"cell": {"a": 6.713, "b": 8.546, "c": 10.969}, "sites": [["C", "4a", 0.0019, 0.0546, 0.4995], ["C", "4a", 0.0387, 0.4586, 0.2628], ["C", "4a", 0.179, 0.5944, 0.0775], ["C", "4a", 0.2191, 0.4813, 0.182], ["H", "4a", -0.004, 0.5699, 0.304], ["H", "4a", 0.0322, 0.1493, 0.5637], ["H", "4a", 0.0718, 0.3754, 0.3351], ["H", "4a", 0.0724, 0.6567, 0.592], ["H", "4a", 0.1568, 0.7104, 0.1172], ["H", "4a", 0.1893, 0.749, 0.7101], ["H", "4a", 0.1609, 0.471, 0.7379], ["H", "4a", 0.1984, 0.2713, 0.0756], ["H", "4a", 0.1905, 0.3977, 0.5183], ["P", "4a", 0.2222, 0.0075, 0.4076], ["O", "4a", 0.1248, 0.8932, 0.3059], ["O", "4a", 0.1357, 0.0914, 0.9792], ["O", "4a", 0.2046, 0.8442, 0.8506], ["N", "4a", 0.2083, 0.6733, 0.6367], ["F", "4a", 0.0458, 0.4205, 0.9294]], "relaxed_in": "r²SCAN+rVV10", "before_relaxation": {"source": "a measured one from the Crystallography Open Database", "space_group": "P2_12_12_1", "cell": {"a": 6.794, "b": 8.718, "c": 11.059}, "sites": [["C", "4a", 0.0049, 0.0515, 0.4962], ["C", "4a", 0.0401, 0.4547, 0.2631], ["C", "4a", 0.1759, 0.5897, 0.0792], ["C", "4a", 0.2174, 0.4784, 0.1823], ["H", "4a", 0.0017, 0.5519, 0.2987], ["H", "4a", 0.036, 0.139, 0.5484], ["H", "4a", 0.074, 0.385, 0.3282], ["H", "4a", 0.1062, 0.6593, 0.5895], ["H", "4a", 0.1596, 0.6917, 0.1127], ["H", "4a", 0.1767, 0.7324, 0.6993], ["H", "4a", 0.1778, 0.477, 0.732], ["H", "4a", 0.1944, 0.2806, 0.0949], ["H", "4a", 0.2103, 0.4078, 0.5263], ["P", "4a", 0.2209, 0.0046, 0.4046], ["O", "4a", 0.1231, 0.8922, 0.3055], ["O", "4a", 0.138, 0.0913, 0.975], ["O", "4a", 0.2088, 0.8504, 0.8476], ["N", "4a", 0.2104, 0.6736, 0.6369], ["F", "4a", 0.0417, 0.4233, 0.9308]]}}, "values": {"formation_energy_eV_per_atom": -0.727, "energy_above_hull_meV_per_atom": 175, "cohesive_energy_eV_per_atom": 4.39, "band_gap_eV": 6.18, "gap_is_direct": true, "least_direct_gap_eV": 6.18, "density_g_per_cm3": 1.79, "volume_Å3_per_atom": 8.28, "magnetic_order": "none", "covalent_groups_of_non_metals_per_formula_unit": {"C4H9FNO3P": 1}, "dimensions_of_bonding": 0, "is_polar": false, "nearest_neighbours_Å": {"H–N": 1.03, "C–H": 1.09, "C–F": 1.42, "C–O": 1.44, "P–O": 1.5}, "neighbours": {"C1": "1 H at 1.09 Å, 1 F at 1.42 Å, 1 C at 1.52 Å (F–C–C 108°) and 1 P at 1.83 Å", "C2": "2 H at 1.09 Å (109° apart), 1 O at 1.44 Å and 1 C at 1.51 Å (O–C–C 111°)", "C3": "2 H at 1.09 Å (107° apart) and 2 C at 1.52 Å (C–C–C 115°)", "C4": "1 H at 1.09 Å, 1 N at 1.49 Å and 2 C at 1.51 and 1.52 Å", "H1, H2, H3, H5, H7 and H9": "1 C at 1.09 Å", "H4 and H6": "1 N at 1.04 to 1.05 Å, facing 1 O at 1.70 to 1.74 Å (N–H···O 165 to 169°)", "H8": "1 N at 1.03 Å, facing 1 O at 1.91 Å (N–H···O 149°)", "P": "3 O (2 at 1.50 and 1 at 1.62 Å) and 1 C at 1.83 Å", "O1": "1 C at 1.44 Å and 1 P at 1.62 Å (C–O–P 116°)", "O2 and O3": "1 P at 1.50 Å", "N": "3 H (1 at 1.03, 1 at 1.04 and 1 at 1.05 Å) and 1 C at 1.49 Å", "F": "1 C at 1.42 Å"}, "lowest_mixture_of_other_formulas": [{"formula": "NH4HPO3F", "space_group": "P-1", "share_of_atoms": 0.579, "formation_energy_eV_per_atom": -1.442, "structure_is_from": "the Materials Project"}, {"formula": "CH4", "space_group": "I-43m", "share_of_atoms": 0.263, "formation_energy_eV_per_atom": -0.258, "structure_is_from": "the Materials Project"}, {"formula": "C", "share_of_atoms": 0.158}], "energy_above_that_mixture_meV_per_atom": 175}, "measured": ["Measured at 298 K: a = 6.794 Å, b = 8.718 Å and c = 11.059 Å (Ruiz et al., Chemical Communications, 2002; COD 7114080). The relaxed volume is 3.9% smaller. In the measured cell, the relaxed fractional coordinates put every atom but H within 0.07 Å of its measured place, and every H within 0.24 Å. A measured place of H is often rough, above all where it was found with X-rays, which hardly see H and put it too near the atom that it is bonded to.", "Measured: volume 8.62 Å³/atom (298 K, diffraction)."], "notes_on_the_results": {"notes": ["DFT reaches this structure both by itself and after a learned potential has taken the relaxation's first steps. No distortion of lower symmetry was looked for, except any that an order of spins or orbitals brings, so the crystal may be unstable against one.", "The strongest bonds, judged by their lengths, form separate C₄H₉PO₃NF groups, and the shortest contact between those is H–O at 1.70 Å. Between atoms other than H it is O–N at 2.73 Å.", "No moments survive from a start with parallel spins.", "The band gap is direct, at Γ."]}, "run_times": {"relaxation_and_ground_state": ["The learned potential PET-MAD, first guess at the structure, which DFT may not use (76 atoms): 24 s on 4 vCPUs (Intel Xeon).", "r²SCAN+rVV10 single point, 2 runs (76 atoms, 18 k-points, spin-polarised): 39 s each on 16 vCPUs (Intel Xeon).", "r²SCAN+rVV10 relaxation, 4 runs (76 atoms): from 20 s (12 k-points, 7 steps) to 46 s (18 k-points, 12 steps) on 16 vCPUs, summing to 2.2 min.", "r²SCAN+rVV10 single point with band energies, 2 runs (76 atoms, 24 k-points): 16 s (bands at 4 k-points) and 31 s (bands at 38 k-points) on 16 vCPUs (AMD EPYC).", "Together these used 70 vCPU-minutes."]}}